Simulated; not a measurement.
{"material": "amorphous Ga₀.₈La₀.₂O₁.₀₉N₀.₂₇ on GaN", "family": "amorphous insulators on GaN and silicon carbide", "design": {"channel": "GaN", "host": "Ga", "guest": "La", "share": 0.2, "nitrogen": 0.2}, "what": "one periodic stack of amorphous Ga₀.₈La₀.₂O₁.₀₉N₀.₂₇ and GaN(0001), with two interfaces", "formula": "Ga164La11H18N137O66", "method": "Quenched from the melt with the learned potential PET-MAD, and partly relaxed in r²SCAN with the channel's inner planes held. The barriers use this stack's line-up, HSE06 edges for the channel, and dielectric-dependent PBE0 edges for the vibrating glass. The channel is two mirrored halves, whose backs are capped with hydrogen and face each other across a gap.", "check_against_measurements": {"summary": "Barriers for holes were compared with 18 photoemission values from three groups, mostly of simple oxides on GaN. A change of insulator within one group's values was 0.63 eV off, against 1.03 eV for predicting no change, but among the metal oxides alone it was hardly better than predicting no change. Barriers for electrons failed the same check (1.6 eV off, no better than no change), and oxynitrides, the interface's own dipole and the other properties are unchecked.", "properties": {"barrier for holes": {"bar": "missed, with an error in a change of 0.63 eV, where 0.5 was allowed and predicting no change gives 1.03", "least_change_taken_as_resolved": "0.65 eV"}}, "failed": {"barrier for electrons": "an error in a change of 1.63 eV, against a bar of 0.50 and 1.60 for predicting no change"}}, "known_limit": "Against 12 measured cases on GaN and SiC, ten of this method's conduction edges were within about 0.8 eV, as often high as low. MgO's was about 3 eV too low, and that of an oxide of Al and Ti 1.5 eV too high. So a change in the barrier for electrons between insulators was no better than predicting none.", "caveats": ["By our own rule, a cell is partly crystallised if its cations' strongest Bragg peak is over half a perfect crystal's. Glassy ones have 0.15 to 0.4 of it, and some lie between.", "The hybrid's gaps of these glasses can miss those of real films by about 2 eV either way. Silica's is 9.9 eV against a measured 8.9 (Afanas'ev and Stesmans, 2000), and MgO's barriers on GaN are 2.3 eV for holes and 0.1 for electrons, against a measured 1.2 and 2.8 (Supardan and colleagues, 2019)."], "against_photoemission": "This very pair wasn't compared. In the check's Ga₂O₃ on GaN, the insulator's conduction edge over the channel's valence edge is 0.38 eV below one group's measured value, and the barrier for holes is within 0.1 eV of one group's measured value. Nitrogen moves the valence edge, and this design may miss by another amount.", "quench_ps": 13.8, "partly_crystallised": false, "strongest_bragg_peak_of_the_cations": 0.135, "barriers_ev": {"electrons": 0.345, "holes": 0.486}, "r2scan_gap_at_one_k_point_ev": 1.525, "largest_force_left_ev_angstrom": 0.09, "structure_from_learned_potential": {"lattice_angstrom": [[9.567, 5.524, 0.0], [-9.567, 5.524, 0.0], [0.0, 0.0, 48.502]], "sites_fractional": [["Ga", 0.0038, 0.5065, 0.5765], ["Ga", 0.1707, 0.8343, 0.5789], ["Ga", 0.0011, 0.9945, 0.5792], ["Ga", 0.1623, 0.3379, 0.5786], ["Ga", 0.3415, 0.6722, 0.5758], ["Ga", 0.3329, 0.1699, 0.5765], ["Ga", 0.4959, 0.4985, 0.58], ["Ga", 0.6672, 0.835, 0.5788], ["Ga", 0.5019, 0.0047, 0.5773], ["Ga", 0.6695, 0.3331, 0.5778], ["Ga", 0.8325, 0.663, 0.5791], ["Ga", 0.8341, 0.1646, 0.5781], ["N", 0.1722, 0.6725, 0.564], ["N", 0.3333, 0.002, 0.565], ["N", 0.1622, 0.1674, 0.566], ["N", 0.3328, 0.498, 0.5645], ["N", 0.5075, 0.8413, 0.5641], ["N", 0.5031, 0.3357, 0.5655], ["N", 0.6658, 0.6659, 0.5672], ["N", 0.8362, 0.9977, 0.5655], ["N", 0.6692, 0.1678, 0.5646], ["N", 0.833, 0.5006, 0.5648], ["N", 0.0006, 0.8287, 0.5659], ["N", 0.9969, 0.3346, 0.5648], ["Ga", 0.1676, 0.6679, 0.5243], ["Ga", 0.3332, 0.9997, 0.5247], ["Ga", 0.1653, 0.1667, 0.5252], ["Ga", 0.3333, 0.4992, 0.5247], ["Ga", 0.5014, 0.8346, 0.5243], ["Ga", 0.5009, 0.3342, 0.525], ["Ga", 0.6663, 0.6664, 0.5257], ["Ga", 0.8337, 0.9994, 0.5251], ["Ga", 0.6672, 0.1669, 0.5246], ["Ga", 0.8332, 0.5001, 0.5246], ["Ga", 0.0002, 0.8326, 0.5253], ["Ga", 0.9998, 0.3333, 0.5247], ["N", 0.0, 0.5, 0.5117], ["N", 0.1667, 0.8333, 0.5117], ["N", 0.0, 0.0, 0.5117], ["N", 0.1667, 0.3333, 0.5117], ["N", 0.3333, 0.6667, 0.5117], ["N", 0.3333, 0.1667, 0.5117], ["N", 0.5, 0.5, 0.5117], ["N", 0.6667, 0.8333, 0.5117], ["N", 0.5, 0.0, 0.5117], ["N", 0.6667, 0.3333, 0.5117], ["N", 0.8333, 0.6667, 0.5117], ["N", 0.8333, 0.1667, 0.5117], ["Ga", 0.0, 0.5, 0.4714], ["Ga", 0.1667, 0.8333, 0.4714], ["Ga", 0.0, 0.0, 0.4714], ["Ga", 0.1667, 0.3333, 0.4714], ["Ga", 0.3333, 0.6667, 0.4714], ["Ga", 0.3333, 0.1667, 0.4714], ["Ga", 0.5, 0.5, 0.4714], ["Ga", 0.6667, 0.8333, 0.4714], ["Ga", 0.5, 0.0, 0.4714], ["Ga", 0.6667, 0.3333, 0.4714], ["Ga", 0.8333, 0.6667, 0.4714], ["Ga", 0.8333, 0.1667, 0.4714], ["N", 0.1667, 0.6667, 0.4582], ["N", 0.3333, 1.0, 0.4582], ["N", 0.1667, 0.1667, 0.4582], ["N", 0.3333, 0.5, 0.4582], ["N", 0.5, 0.8333, 0.4582], ["N", 0.5, 0.3333, 0.4582], ["N", 0.6667, 0.6667, 0.4582], ["N", 0.8333, 1.0, 0.4582], ["N", 0.6667, 0.1667, 0.4582], ["N", 0.8333, 0.5, 0.4582], ["N", 0.0, 0.8333, 0.4582], ["N", 1.0, 0.3333, 0.4582], ["Ga", 0.1667, 0.6667, 0.4178], ["Ga", 0.3333, 1.0, 0.4178], ["Ga", 0.1667, 0.1667, 0.4178], ["Ga", 0.3333, 0.5, 0.4178], ["Ga", 0.5, 0.8333, 0.4178], ["Ga", 0.5, 0.3333, 0.4178], ["Ga", 0.6667, 0.6667, 0.4178], ["Ga", 0.8333, 1.0, 0.4178], ["Ga", 0.6667, 0.1667, 0.4178], ["Ga", 0.8333, 0.5, 0.4178], ["Ga", 0.0, 0.8333, 0.4178], ["Ga", 1.0, 0.3333, 0.4178], ["N", 0.0, 0.5, 0.4046], ["N", 0.1667, 0.8333, 0.4046], ["N", 0.0, 0.0, 0.4046], ["N", 0.1667, 0.3333, 0.4046], ["N", 0.3333, 0.6667, 0.4046], ["N", 0.3333, 0.1667, 0.4046], ["N", 0.5, 0.5, 0.4046], ["N", 0.6667, 0.8333, 0.4046], ["N", 0.5, 0.0, 0.4046], ["N", 0.6667, 0.3333, 0.4046], ["N", 0.8333, 0.6667, 0.4046], ["N", 0.8333, 0.1667, 0.4046], ["Ga", 0.0, 0.5, 0.3643], ["Ga", 0.1667, 0.8333, 0.3643], ["Ga", 0.0, 0.0, 0.3643], ["Ga", 0.1667, 0.3333, 0.3643], ["Ga", 0.3333, 0.6667, 0.3643], ["Ga", 0.3333, 0.1667, 0.3643], ["Ga", 0.5, 0.5, 0.3643], ["Ga", 0.6667, 0.8333, 0.3643], ["Ga", 0.5, 0.0, 0.3643], ["Ga", 0.6667, 0.3333, 0.3643], ["Ga", 0.8333, 0.6667, 0.3643], ["Ga", 0.8333, 0.1667, 0.3643], ["N", 0.1667, 0.6667, 0.3511], ["N", 0.3333, 1.0, 0.3511], ["N", 0.1667, 0.1667, 0.3511], ["N", 0.3333, 0.5, 0.3511], ["N", 0.5, 0.8333, 0.3511], ["N", 0.5, 0.3333, 0.3511], ["N", 0.6667, 0.6667, 0.3511], ["N", 0.8333, 1.0, 0.3511], ["N", 0.6667, 0.1667, 0.3511], ["N", 0.8333, 0.5, 0.3511], ["N", 0.0, 0.8333, 0.3511], ["N", 1.0, 0.3333, 0.3511], ["H", 0.3333, 1.0, 0.3301], ["H", 0.1667, 0.1667, 0.3301], ["H", 0.3333, 0.5, 0.3301], ["H", 0.5, 0.8333, 0.3301], ["H", 0.6667, 0.6667, 0.3301], ["H", 0.6667, 0.1667, 0.3301], ["H", 0.8333, 0.5, 0.3301], ["H", 0.0, 0.8333, 0.3301], ["H", 1.0, 0.3333, 0.3301], ["Ga", 0.999, 0.4993, 0.0012], ["Ga", 0.1714, 0.8305, 0.0011], ["Ga", 0.9992, 0.0, 0.0008], ["Ga", 0.1706, 0.3332, 0.0006], ["Ga", 0.3352, 0.6625, 0.0002], ["Ga", 0.3323, 0.1627, 0.9974], ["Ga", 0.5012, 0.4936, 0.9987], ["Ga", 0.6672, 0.8311, 0.9998], ["Ga", 0.4992, 0.9961, 0.9999], ["Ga", 0.6645, 0.33, 0.002], ["Ga", 0.8366, 0.6684, 0.9992], ["Ga", 0.8349, 0.167, 0.9996], ["N", 0.1681, 0.6623, 0.0134], ["N", 0.3352, 0.9997, 0.0133], ["N", 0.1684, 0.1656, 0.0128], ["N", 0.3356, 0.4986, 0.0135], ["N", 0.5002, 0.8315, 0.0131], ["N", 0.4971, 0.3277, 0.0136], ["N", 0.6682, 0.6646, 0.0126], ["N", 0.8312, 0.9991, 0.0132], ["N", 0.6664, 0.1623, 0.0129], ["N", 0.8322, 0.4991, 0.0135], ["N", 0.0039, 0.8333, 0.013], ["N", 0.002, 0.3327, 0.0131], ["Ga", 0.1672, 0.6661, 0.0537], ["Ga", 0.334, 0.0011, 0.0533], ["Ga", 0.1677, 0.1667, 0.0532], ["Ga", 0.334, 0.5, 0.0535], ["Ga", 0.5002, 0.8333, 0.0534], ["Ga", 0.4988, 0.3326, 0.0534], ["Ga", 0.6667, 0.666, 0.0529], ["Ga", 0.8327, 0.9998, 0.0534], ["Ga", 0.6667, 0.1657, 0.0534], ["Ga", 0.8332, 0.5003, 0.0537], ["Ga", 0.0003, 0.8331, 0.0533], ["Ga", 0.0005, 0.3331, 0.0535], ["N", 0.0, 0.5, 0.0667], ["N", 0.1667, 0.8333, 0.0667], ["N", 0.0, 0.0, 0.0667], ["N", 0.1667, 0.3333, 0.0667], ["N", 0.3333, 0.6667, 0.0667], ["N", 0.3333, 0.1667, 0.0667], ["N", 0.5, 0.5, 0.0667], ["N", 0.6667, 0.8333, 0.0667], ["N", 0.5, 0.0, 0.0667], ["N", 0.6667, 0.3333, 0.0667], ["N", 0.8333, 0.6667, 0.0667], ["N", 0.8333, 0.1667, 0.0667], ["Ga", 0.0, 0.5, 0.1071], ["Ga", 0.1667, 0.8333, 0.1071], ["Ga", 0.0, 0.0, 0.1071], ["Ga", 0.1667, 0.3333, 0.1071], ["Ga", 0.3333, 0.6667, 0.1071], ["Ga", 0.3333, 0.1667, 0.1071], ["Ga", 0.5, 0.5, 0.1071], ["Ga", 0.6667, 0.8333, 0.1071], ["Ga", 0.5, 0.0, 0.1071], ["Ga", 0.6667, 0.3333, 0.1071], ["Ga", 0.8333, 0.6667, 0.1071], ["Ga", 0.8333, 0.1667, 0.1071], ["N", 0.1667, 0.6667, 0.1203], ["N", 0.3333, 1.0, 0.1203], ["N", 0.1667, 0.1667, 0.1203], ["N", 0.3333, 0.5, 0.1203], ["N", 0.5, 0.8333, 0.1203], ["N", 0.5, 0.3333, 0.1203], ["N", 0.6667, 0.6667, 0.1203], ["N", 0.8333, 1.0, 0.1203], ["N", 0.6667, 0.1667, 0.1203], ["N", 0.8333, 0.5, 0.1203], ["N", 0.0, 0.8333, 0.1203], ["N", 1.0, 0.3333, 0.1203], ["Ga", 0.1667, 0.6667, 0.1606], ["Ga", 0.3333, 1.0, 0.1606], ["Ga", 0.1667, 0.1667, 0.1606], ["Ga", 0.3333, 0.5, 0.1606], ["Ga", 0.5, 0.8333, 0.1606], ["Ga", 0.5, 0.3333, 0.1606], ["Ga", 0.6667, 0.6667, 0.1606], ["Ga", 0.8333, 1.0, 0.1606], ["Ga", 0.6667, 0.1667, 0.1606], ["Ga", 0.8333, 0.5, 0.1606], ["Ga", 0.0, 0.8333, 0.1606], ["Ga", 1.0, 0.3333, 0.1606], ["N", 0.0, 0.5, 0.1738], ["N", 0.1667, 0.8333, 0.1738], ["N", 0.0, 0.0, 0.1738], ["N", 0.1667, 0.3333, 0.1738], ["N", 0.3333, 0.6667, 0.1738], ["N", 0.3333, 0.1667, 0.1738], ["N", 0.5, 0.5, 0.1738], ["N", 0.6667, 0.8333, 0.1738], ["N", 0.5, 0.0, 0.1738], ["N", 0.6667, 0.3333, 0.1738], ["N", 0.8333, 0.6667, 0.1738], ["N", 0.8333, 0.1667, 0.1738], ["Ga", 0.0, 0.5, 0.2142], ["Ga", 0.1667, 0.8333, 0.2142], ["Ga", 0.0, 0.0, 0.2142], ["Ga", 0.1667, 0.3333, 0.2142], ["Ga", 0.3333, 0.6667, 0.2142], ["Ga", 0.3333, 0.1667, 0.2142], ["Ga", 0.5, 0.5, 0.2142], ["Ga", 0.6667, 0.8333, 0.2142], ["Ga", 0.5, 0.0, 0.2142], ["Ga", 0.6667, 0.3333, 0.2142], ["Ga", 0.8333, 0.6667, 0.2142], ["Ga", 0.8333, 0.1667, 0.2142], ["N", 0.1667, 0.6667, 0.2274], ["N", 0.3333, 1.0, 0.2274], ["N", 0.1667, 0.1667, 0.2274], ["N", 0.3333, 0.5, 0.2274], ["N", 0.5, 0.8333, 0.2274], ["N", 0.5, 0.3333, 0.2274], ["N", 0.6667, 0.6667, 0.2274], ["N", 0.8333, 1.0, 0.2274], ["N", 0.6667, 0.1667, 0.2274], ["N", 0.8333, 0.5, 0.2274], ["N", 0.0, 0.8333, 0.2274], ["N", 1.0, 0.3333, 0.2274], ["H", 0.3333, 1.0, 0.2484], ["H", 0.1667, 0.1667, 0.2484], ["H", 0.3333, 0.5, 0.2484], ["H", 0.5, 0.8333, 0.2484], ["H", 0.6667, 0.6667, 0.2484], ["H", 0.6667, 0.1667, 0.2484], ["H", 0.8333, 0.5, 0.2484], ["H", 0.0, 0.8333, 0.2484], ["H", 1.0, 0.3333, 0.2484], ["O", 0.0265, 0.5394, 0.6138], ["Ga", 0.8899, 0.4285, 0.8236], ["O", 0.7588, 0.009, 0.816], ["O", 0.0349, 0.5469, 0.713], ["La", 0.0014, 0.7561, 0.7203], ["La", 0.7989, 0.2782, 0.8905], ["O", 0.7211, 0.6786, 0.8084], ["N", 0.3339, 0.1604, 0.9575], ["Ga", 0.7737, 0.9481, 0.744], ["O", 0.7605, 0.3429, 0.8503], ["O", 0.3662, 0.8155, 0.7831], ["Ga", 0.8567, 0.6895, 0.8354], ["O", 0.2141, 0.8761, 0.7435], ["O", 0.4818, 0.6411, 0.9103], ["O", 0.6664, 0.4428, 0.6645], ["Ga", 0.5045, 0.1687, 0.9473], ["La", 0.2385, 0.692, 0.8196], ["Ga", 0.8327, 0.8941, 0.8064], ["N", 0.1607, 0.3606, 0.6187], ["O", 0.6739, 0.1381, 0.6708], ["N", 0.3943, 0.0835, 0.6698], ["O", 0.7827, 0.7739, 0.9084], ["O", 0.4289, 0.2132, 0.8649], ["N", 0.9506, 0.8924, 0.836], ["La", 0.536, 0.2027, 0.8213], ["Ga", 0.8605, 0.4321, 0.7628], ["O", 0.2849, 0.0082, 0.8999], ["La", 0.8727, 0.2664, 0.7003], ["N", 0.4887, 0.4859, 0.9602], ["Ga", 0.5213, 0.6645, 0.7259], ["La", 0.8253, 0.0004, 0.932], ["Ga", 0.0006, 0.803, 0.6363], ["O", 0.1776, 0.8695, 0.6183], ["O", 0.0183, 0.3612, 0.9117], ["La", 0.0731, 0.8969, 0.9367], ["O", 0.194, 0.8205, 0.9632], ["O", 0.8229, 0.8724, 0.6646], ["Ga", 0.6306, 0.771, 0.891], ["O", 0.3244, 0.5939, 0.8528], ["O", 0.3232, 0.1729, 0.6148], ["O", 0.6563, 0.9471, 0.8978], ["O", 0.0624, 0.4893, 0.766], ["O", 0.965, 0.6213, 0.8219], ["O", 0.0878, 0.9804, 0.6966], ["O", 0.4736, 0.8453, 0.6681], ["O", 0.0005, 0.2103, 0.7791], ["O", 0.6981, 0.0517, 0.7617], ["N", 0.4649, 0.5727, 0.6901], ["O", 0.9787, 0.4809, 0.9625], ["Ga", 0.5001, 0.2977, 0.6752], ["Ga", 0.195, 0.5514, 0.6271], ["N", 0.7849, 0.3099, 0.7934], ["O", 0.7949, 0.4772, 0.9123], ["Ga", 0.2632, 0.1159, 0.6898], ["O", 0.2713, 0.0266, 0.8054], ["O", 0.7462, 0.3061, 0.7345], ["Ga", 0.17, 0.5207, 0.7339], ["N", 0.1892, 0.3626, 0.7263], ["Ga", 0.1513, 0.973, 0.8338], ["Ga", 0.6759, 0.1608, 0.6322], ["Ga", 0.5024, 0.0094, 0.6853], ["O", 0.8497, 0.5922, 0.7559], ["O", 0.8641, 0.6637, 0.9616], ["Ga", 0.8141, 0.1546, 0.7909], ["La", 0.6412, 0.6385, 0.6533], ["Ga", 0.6837, 0.9814, 0.8558], ["Ga", 0.3633, 0.8357, 0.7464], ["O", 0.4143, 0.2717, 0.7123], ["O", 0.9794, 0.9902, 0.9634], ["O", 0.8363, 0.6436, 0.6187], ["O", 0.4684, 0.153, 0.7682], ["Ga", 0.0396, 0.5756, 0.6745], ["Ga", 0.8303, 0.4788, 0.6378], ["Ga", 0.2578, 0.1664, 0.8868], ["Ga", 0.3071, 0.3255, 0.6308], ["O", 0.1716, 0.3397, 0.9614], ["O", 0.6985, 0.3271, 0.616], ["Ga", 0.3231, 0.3878, 0.6991], ["O", 0.4797, 0.4764, 0.6182], ["O", 0.9722, 0.9482, 0.6175], ["Ga", 0.8192, 0.6368, 0.8957], ["Ga", 0.3689, 0.6757, 0.6861], ["N", 0.849, 0.8691, 0.7681], ["Ga", 0.1939, 0.8212, 0.8864], ["O", 0.5785, 0.1703, 0.9132], ["O", 0.628, 0.7906, 0.853], ["O", 0.2172, 0.8571, 0.8496], ["N", 0.9203, 0.3945, 0.6586], ["N", 0.5002, 0.0156, 0.6175], ["La", 0.4048, 0.355, 0.7662], ["Ga", 0.7467, 0.6713, 0.7699], ["Ga", 0.8184, 0.4896, 0.9496], ["O", 0.1666, 0.1321, 0.8524], ["Ga", 0.98, 0.0341, 0.8657], ["O", 0.5564, 0.0463, 0.856], ["La", 0.5025, 0.545, 0.836], ["O", 0.6566, 0.8232, 0.9613], ["Ga", 0.5148, 0.6537, 0.9483], ["O", 0.0129, 0.7413, 0.896], ["N", 0.9772, 0.7034, 0.6695], ["N", 0.9153, 0.0875, 0.7216], ["O", 0.963, 0.1474, 0.6633], ["O", 0.2838, 0.7575, 0.9094], ["O", 0.5736, 0.5812, 0.7524], ["Ga", 0.9839, 0.2861, 0.6377], ["Ga", 0.4663, 0.0903, 0.8836], ["Ga", 0.0148, 0.3442, 0.9491], ["O", 0.2085, 0.5873, 0.6654], ["O", 0.8685, 0.1122, 0.8665], ["O", 0.6605, 0.8438, 0.6188], ["O", 0.8558, 0.1836, 0.9612], ["N", 0.8285, 0.1446, 0.6174], ["N", 0.3467, 0.684, 0.7258], ["Ga", 0.3349, 0.3263, 0.9454], ["O", 0.0504, 0.0455, 0.9012], ["Ga", 0.1163, 0.3897, 0.793], ["O", 0.3012, 0.3252, 0.9069], ["Ga", 0.2703, 0.0234, 0.768], ["La", 0.2516, 0.5197, 0.896], ["Ga", 0.3436, 0.0308, 0.6316], ["Ga", 0.8423, 0.9901, 0.6344], ["Ga", 0.0724, 0.1839, 0.7443], ["O", 0.4943, 0.9961, 0.7234], ["O", 0.3581, 0.6767, 0.961], ["O", 0.6677, 0.3236, 0.9634], ["Ga", 0.6024, 0.1404, 0.7485], ["Ga", 0.4881, 0.8441, 0.6291], ["O", 0.7274, 0.5933, 0.8622], ["N", 0.3122, 0.2825, 0.6673], ["O", 0.1991, 0.1329, 0.7558], ["O", 0.5122, 0.3845, 0.8078], ["Ga", 0.9386, 0.0109, 0.6893], ["O", 0.061, 0.4358, 0.8248], ["O", 0.4887, 0.9949, 0.9603], ["N", 0.3609, 0.682, 0.6136], ["O", 0.3031, 0.4625, 0.7935], ["Ga", 0.3426, 0.8221, 0.9457], ["O", 0.6681, 0.8301, 0.717]]}, "structure_after_r2scan": {"lattice_angstrom": [[9.567, 5.524, 0.0], [-9.567, 5.524, 0.0], [0.0, 0.0, 48.502]], "sites_fractional": [["Ga", 0.0036, 0.5064, 0.5768], ["Ga", 0.1694, 0.8344, 0.5792], ["Ga", 0.9992, 0.9937, 0.5795], ["Ga", 0.1604, 0.3373, 0.5789], ["Ga", 0.3412, 0.6721, 0.5763], ["Ga", 0.3314, 0.1696, 0.5768], ["Ga", 0.4943, 0.4977, 0.5801], ["Ga", 0.6661, 0.8355, 0.5792], ["Ga", 0.5003, 0.0051, 0.5775], ["Ga", 0.6684, 0.3329, 0.5778], ["Ga", 0.8315, 0.6622, 0.5795], ["Ga", 0.8327, 0.1646, 0.5783], ["N", 0.1722, 0.6731, 0.5642], ["N", 0.3318, 0.0021, 0.565], ["N", 0.1608, 0.1669, 0.5661], ["N", 0.3315, 0.4977, 0.5646], ["N", 0.5067, 0.8416, 0.5642], ["N", 0.5019, 0.3353, 0.5655], ["N", 0.6648, 0.666, 0.5674], ["N", 0.8351, 0.9976, 0.5656], ["N", 0.668, 0.1677, 0.5645], ["N", 0.8327, 0.5004, 0.565], ["N", 0.9992, 0.8283, 0.5661], ["N", 0.9958, 0.3342, 0.5647], ["Ga", 0.1676, 0.6681, 0.5245], ["Ga", 0.3329, 0.9997, 0.5248], ["Ga", 0.1651, 0.1668, 0.5253], ["Ga", 0.3331, 0.4991, 0.5249], ["Ga", 0.5014, 0.8347, 0.5245], ["Ga", 0.5007, 0.3342, 0.5251], ["Ga", 0.6662, 0.6664, 0.5259], ["Ga", 0.8336, 0.9995, 0.5253], ["Ga", 0.6671, 0.1668, 0.5247], ["Ga", 0.8332, 0.5002, 0.5248], ["Ga", 0.0, 0.8325, 0.5254], ["Ga", 0.9996, 0.3333, 0.5248], ["N", 0.0, 0.5, 0.5117], ["N", 0.1667, 0.8333, 0.5117], ["N", 0.0, 0.0, 0.5117], ["N", 0.1667, 0.3333, 0.5117], ["N", 0.3333, 0.6667, 0.5117], ["N", 0.3333, 0.1667, 0.5117], ["N", 0.5, 0.5, 0.5117], ["N", 0.6667, 0.8333, 0.5117], ["N", 0.5, 0.0, 0.5117], ["N", 0.6667, 0.3333, 0.5117], ["N", 0.8333, 0.6667, 0.5117], ["N", 0.8333, 0.1667, 0.5117], ["Ga", 0.0, 0.5, 0.4714], ["Ga", 0.1667, 0.8333, 0.4714], ["Ga", 0.0, 0.0, 0.4714], ["Ga", 0.1667, 0.3333, 0.4714], ["Ga", 0.3333, 0.6667, 0.4714], ["Ga", 0.3333, 0.1667, 0.4714], ["Ga", 0.5, 0.5, 0.4714], ["Ga", 0.6667, 0.8333, 0.4714], ["Ga", 0.5, 0.0, 0.4714], ["Ga", 0.6667, 0.3333, 0.4714], ["Ga", 0.8333, 0.6667, 0.4714], ["Ga", 0.8333, 0.1667, 0.4714], ["N", 0.1667, 0.6667, 0.4582], ["N", 0.3333, 1.0, 0.4582], ["N", 0.1667, 0.1667, 0.4582], ["N", 0.3333, 0.5, 0.4582], ["N", 0.5, 0.8333, 0.4582], ["N", 0.5, 0.3333, 0.4582], ["N", 0.6667, 0.6667, 0.4582], ["N", 0.8333, 1.0, 0.4582], ["N", 0.6667, 0.1667, 0.4582], ["N", 0.8333, 0.5, 0.4582], ["N", 0.0, 0.8333, 0.4582], ["N", 1.0, 0.3333, 0.4582], ["Ga", 0.1667, 0.6667, 0.4178], ["Ga", 0.3333, 1.0, 0.4178], ["Ga", 0.1667, 0.1667, 0.4178], ["Ga", 0.3333, 0.5, 0.4178], ["Ga", 0.5, 0.8333, 0.4178], ["Ga", 0.5, 0.3333, 0.4178], ["Ga", 0.6667, 0.6667, 0.4178], ["Ga", 0.8333, 1.0, 0.4178], ["Ga", 0.6667, 0.1667, 0.4178], ["Ga", 0.8333, 0.5, 0.4178], ["Ga", 0.0, 0.8333, 0.4178], ["Ga", 1.0, 0.3333, 0.4178], ["N", 0.0, 0.5, 0.4046], ["N", 0.1667, 0.8333, 0.4046], ["N", 0.0, 0.0, 0.4046], ["N", 0.1667, 0.3333, 0.4046], ["N", 0.3333, 0.6667, 0.4046], ["N", 0.3333, 0.1667, 0.4046], ["N", 0.5, 0.5, 0.4046], ["N", 0.6667, 0.8333, 0.4046], ["N", 0.5, 0.0, 0.4046], ["N", 0.6667, 0.3333, 0.4046], ["N", 0.8333, 0.6667, 0.4046], ["N", 0.8333, 0.1667, 0.4046], ["Ga", 0.0, 0.5, 0.3643], ["Ga", 0.1667, 0.8333, 0.3643], ["Ga", 0.0, 0.0, 0.3643], ["Ga", 0.1667, 0.3333, 0.3643], ["Ga", 0.3333, 0.6667, 0.3643], ["Ga", 0.3333, 0.1667, 0.3643], ["Ga", 0.5, 0.5, 0.3643], ["Ga", 0.6667, 0.8333, 0.3643], ["Ga", 0.5, 0.0, 0.3643], ["Ga", 0.6667, 0.3333, 0.3643], ["Ga", 0.8333, 0.6667, 0.3643], ["Ga", 0.8333, 0.1667, 0.3643], ["N", 0.1667, 0.6667, 0.3511], ["N", 0.3333, 1.0, 0.3511], ["N", 0.1667, 0.1667, 0.3511], ["N", 0.3333, 0.5, 0.3511], ["N", 0.5, 0.8333, 0.3511], ["N", 0.5, 0.3333, 0.3511], ["N", 0.6667, 0.6667, 0.3511], ["N", 0.8333, 1.0, 0.3511], ["N", 0.6667, 0.1667, 0.3511], ["N", 0.8333, 0.5, 0.3511], ["N", 0.0, 0.8333, 0.3511], ["N", 1.0, 0.3333, 0.3511], ["H", 0.3333, 1.0, 0.3301], ["H", 0.1667, 0.1667, 0.3301], ["H", 0.3333, 0.5, 0.3301], ["H", 0.5, 0.8333, 0.3301], ["H", 0.6667, 0.6667, 0.3301], ["H", 0.6667, 0.1667, 0.3301], ["H", 0.8333, 0.5, 0.3301], ["H", 0.0, 0.8333, 0.3301], ["H", 1.0, 0.3333, 0.3301], ["Ga", 0.9984, 0.5005, 0.0014], ["Ga", 0.1706, 0.8321, 0.001], ["Ga", 0.9979, 0.0016, 0.0007], ["Ga", 0.1697, 0.3346, 0.0007], ["Ga", 0.3345, 0.6638, 0.0001], ["Ga", 0.3317, 0.1644, 0.9976], ["Ga", 0.5007, 0.4954, 0.9986], ["Ga", 0.6663, 0.8321, 0.9996], ["Ga", 0.4984, 0.9971, 0.9999], ["Ga", 0.6641, 0.3313, 0.0021], ["Ga", 0.8358, 0.6695, 0.9995], ["Ga", 0.8341, 0.168, 0.9997], ["N", 0.1678, 0.6639, 0.0134], ["N", 0.3347, 0.001, 0.0133], ["N", 0.1675, 0.1668, 0.0129], ["N", 0.335, 0.5002, 0.0136], ["N", 0.4995, 0.8325, 0.0131], ["N", 0.4972, 0.3297, 0.0137], ["N", 0.6678, 0.666, 0.0126], ["N", 0.8301, 0.0001, 0.0133], ["N", 0.6659, 0.1635, 0.0129], ["N", 0.832, 0.5001, 0.0137], ["N", 0.0034, 0.8351, 0.013], ["N", 0.0012, 0.3337, 0.0133], ["Ga", 0.1673, 0.6664, 0.0536], ["Ga", 0.3339, 0.0012, 0.0533], ["Ga", 0.1676, 0.1668, 0.0531], ["Ga", 0.3339, 0.5002, 0.0534], ["Ga", 0.5001, 0.8335, 0.0533], ["Ga", 0.4987, 0.3329, 0.0533], ["Ga", 0.6665, 0.6662, 0.0529], ["Ga", 0.8325, 0.9998, 0.0534], ["Ga", 0.6665, 0.1657, 0.0534], ["Ga", 0.833, 0.5005, 0.0537], ["Ga", 0.0003, 0.8334, 0.0533], ["Ga", 0.0004, 0.3331, 0.0535], ["N", 0.0, 0.5, 0.0667], ["N", 0.1667, 0.8333, 0.0667], ["N", 0.0, 0.0, 0.0667], ["N", 0.1667, 0.3333, 0.0667], ["N", 0.3333, 0.6667, 0.0667], ["N", 0.3333, 0.1667, 0.0667], ["N", 0.5, 0.5, 0.0667], ["N", 0.6667, 0.8333, 0.0667], ["N", 0.5, 0.0, 0.0667], ["N", 0.6667, 0.3333, 0.0667], ["N", 0.8333, 0.6667, 0.0667], ["N", 0.8333, 0.1667, 0.0667], ["Ga", 0.0, 0.5, 0.1071], ["Ga", 0.1667, 0.8333, 0.1071], ["Ga", 0.0, 0.0, 0.1071], ["Ga", 0.1667, 0.3333, 0.1071], ["Ga", 0.3333, 0.6667, 0.1071], ["Ga", 0.3333, 0.1667, 0.1071], ["Ga", 0.5, 0.5, 0.1071], ["Ga", 0.6667, 0.8333, 0.1071], ["Ga", 0.5, 0.0, 0.1071], ["Ga", 0.6667, 0.3333, 0.1071], ["Ga", 0.8333, 0.6667, 0.1071], ["Ga", 0.8333, 0.1667, 0.1071], ["N", 0.1667, 0.6667, 0.1203], ["N", 0.3333, 1.0, 0.1203], ["N", 0.1667, 0.1667, 0.1203], ["N", 0.3333, 0.5, 0.1203], ["N", 0.5, 0.8333, 0.1203], ["N", 0.5, 0.3333, 0.1203], ["N", 0.6667, 0.6667, 0.1203], ["N", 0.8333, 1.0, 0.1203], ["N", 0.6667, 0.1667, 0.1203], ["N", 0.8333, 0.5, 0.1203], ["N", 0.0, 0.8333, 0.1203], ["N", 1.0, 0.3333, 0.1203], ["Ga", 0.1667, 0.6667, 0.1606], ["Ga", 0.3333, 1.0, 0.1606], ["Ga", 0.1667, 0.1667, 0.1606], ["Ga", 0.3333, 0.5, 0.1606], ["Ga", 0.5, 0.8333, 0.1606], ["Ga", 0.5, 0.3333, 0.1606], ["Ga", 0.6667, 0.6667, 0.1606], ["Ga", 0.8333, 1.0, 0.1606], ["Ga", 0.6667, 0.1667, 0.1606], ["Ga", 0.8333, 0.5, 0.1606], ["Ga", 0.0, 0.8333, 0.1606], ["Ga", 1.0, 0.3333, 0.1606], ["N", 0.0, 0.5, 0.1738], ["N", 0.1667, 0.8333, 0.1738], ["N", 0.0, 0.0, 0.1738], ["N", 0.1667, 0.3333, 0.1738], ["N", 0.3333, 0.6667, 0.1738], ["N", 0.3333, 0.1667, 0.1738], ["N", 0.5, 0.5, 0.1738], ["N", 0.6667, 0.8333, 0.1738], ["N", 0.5, 0.0, 0.1738], ["N", 0.6667, 0.3333, 0.1738], ["N", 0.8333, 0.6667, 0.1738], ["N", 0.8333, 0.1667, 0.1738], ["Ga", 0.0, 0.5, 0.2142], ["Ga", 0.1667, 0.8333, 0.2142], ["Ga", 0.0, 0.0, 0.2142], ["Ga", 0.1667, 0.3333, 0.2142], ["Ga", 0.3333, 0.6667, 0.2142], ["Ga", 0.3333, 0.1667, 0.2142], ["Ga", 0.5, 0.5, 0.2142], ["Ga", 0.6667, 0.8333, 0.2142], ["Ga", 0.5, 0.0, 0.2142], ["Ga", 0.6667, 0.3333, 0.2142], ["Ga", 0.8333, 0.6667, 0.2142], ["Ga", 0.8333, 0.1667, 0.2142], ["N", 0.1667, 0.6667, 0.2274], ["N", 0.3333, 1.0, 0.2274], ["N", 0.1667, 0.1667, 0.2274], ["N", 0.3333, 0.5, 0.2274], ["N", 0.5, 0.8333, 0.2274], ["N", 0.5, 0.3333, 0.2274], ["N", 0.6667, 0.6667, 0.2274], ["N", 0.8333, 1.0, 0.2274], ["N", 0.6667, 0.1667, 0.2274], ["N", 0.8333, 0.5, 0.2274], ["N", 0.0, 0.8333, 0.2274], ["N", 1.0, 0.3333, 0.2274], ["H", 0.3333, 1.0, 0.2484], ["H", 0.1667, 0.1667, 0.2484], ["H", 0.3333, 0.5, 0.2484], ["H", 0.5, 0.8333, 0.2484], ["H", 0.6667, 0.6667, 0.2484], ["H", 0.6667, 0.1667, 0.2484], ["H", 0.8333, 0.5, 0.2484], ["H", 0.0, 0.8333, 0.2484], ["H", 1.0, 0.3333, 0.2484], ["O", 0.0293, 0.5379, 0.6138], ["Ga", 0.8848, 0.44, 0.8235], ["O", 0.756, 0.0215, 0.8166], ["O", 0.0292, 0.5477, 0.7126], ["La", 0.0008, 0.7606, 0.7205], ["La", 0.7949, 0.2838, 0.8905], ["O", 0.7154, 0.6892, 0.808], ["N", 0.3334, 0.1646, 0.9579], ["Ga", 0.7691, 0.9602, 0.7445], ["O", 0.7576, 0.3508, 0.8505], ["O", 0.3675, 0.82, 0.7827], ["Ga", 0.8459, 0.698, 0.8358], ["O", 0.2117, 0.883, 0.744], ["O", 0.4766, 0.6418, 0.9101], ["O", 0.6608, 0.4475, 0.6645], ["Ga", 0.5024, 0.1713, 0.9475], ["La", 0.2288, 0.7089, 0.819], ["Ga", 0.8285, 0.906, 0.8067], ["N", 0.1567, 0.3591, 0.6189], ["O", 0.6696, 0.141, 0.6708], ["N", 0.389, 0.0862, 0.67], ["O", 0.7758, 0.7741, 0.9094], ["O", 0.4229, 0.2152, 0.8656], ["N", 0.9434, 0.9004, 0.8365], ["La", 0.5333, 0.2132, 0.8226], ["Ga", 0.8564, 0.4418, 0.7628], ["O", 0.279, 0.0105, 0.9008], ["La", 0.8662, 0.2723, 0.7013], ["N", 0.4871, 0.4895, 0.9603], ["Ga", 0.5185, 0.6752, 0.726], ["La", 0.8207, 0.0036, 0.9313], ["Ga", 0.9981, 0.8034, 0.6365], ["O", 0.1755, 0.8703, 0.6183], ["O", 0.0149, 0.3654, 0.9119], ["La", 0.0659, 0.8971, 0.9367], ["O", 0.1901, 0.8234, 0.9632], ["O", 0.8178, 0.8738, 0.6654], ["Ga", 0.6267, 0.7703, 0.8905], ["O", 0.3165, 0.6046, 0.8519], ["O", 0.3201, 0.173, 0.615], ["O", 0.6485, 0.9449, 0.8979], ["O", 0.058, 0.4976, 0.7656], ["O", 0.9556, 0.6317, 0.8219], ["O", 0.0832, 0.9882, 0.698], ["O", 0.4653, 0.8488, 0.6681], ["O", 0.9962, 0.2208, 0.7795], ["O", 0.6941, 0.0637, 0.7621], ["N", 0.4633, 0.5791, 0.6904], ["O", 0.9769, 0.4822, 0.9629], ["Ga", 0.4946, 0.3002, 0.6754], ["Ga", 0.1952, 0.5504, 0.6273], ["N", 0.7799, 0.3207, 0.7934], ["O", 0.7905, 0.4798, 0.9126], ["Ga", 0.258, 0.1199, 0.6899], ["O", 0.2615, 0.0142, 0.8057], ["O", 0.7401, 0.3159, 0.7344], ["Ga", 0.1664, 0.5263, 0.7338], ["N", 0.1885, 0.3696, 0.7269], ["Ga", 0.1432, 0.9777, 0.8341], ["Ga", 0.6725, 0.1605, 0.6322], ["Ga", 0.4985, 0.0138, 0.6856], ["O", 0.8478, 0.6034, 0.756], ["O", 0.8621, 0.6651, 0.962], ["Ga", 0.8102, 0.166, 0.7914], ["La", 0.6327, 0.643, 0.6528], ["Ga", 0.6782, 0.9864, 0.8568], ["Ga", 0.3616, 0.8433, 0.7463], ["O", 0.4099, 0.2757, 0.7124], ["O", 0.9755, 0.9937, 0.9635], ["O", 0.8346, 0.6425, 0.619], ["O", 0.4625, 0.1602, 0.769], ["Ga", 0.0367, 0.5774, 0.674], ["Ga", 0.816, 0.475, 0.6389], ["Ga", 0.253, 0.17, 0.887], ["Ga", 0.3026, 0.3244, 0.6309], ["O", 0.1696, 0.3418, 0.9618], ["O", 0.6926, 0.3257, 0.6161], ["Ga", 0.3204, 0.394, 0.6993], ["O", 0.4754, 0.4755, 0.6182], ["O", 0.9675, 0.947, 0.6177], ["Ga", 0.8119, 0.6381, 0.8958], ["Ga", 0.3639, 0.679, 0.6861], ["N", 0.8455, 0.8825, 0.7684], ["Ga", 0.1882, 0.824, 0.8871], ["O", 0.5752, 0.172, 0.9135], ["O", 0.6252, 0.797, 0.8528], ["O", 0.2081, 0.8624, 0.8506], ["N", 0.9127, 0.3962, 0.6587], ["N", 0.4966, 0.0167, 0.6175], ["La", 0.4035, 0.363, 0.7659], ["Ga", 0.7457, 0.685, 0.7698], ["Ga", 0.8176, 0.4921, 0.9497], ["O", 0.1623, 0.1385, 0.8525], ["Ga", 0.9749, 0.0406, 0.8658], ["O", 0.5526, 0.053, 0.8565], ["La", 0.489, 0.5599, 0.833], ["O", 0.6545, 0.8254, 0.9613], ["Ga", 0.5117, 0.6565, 0.9479], ["O", 0.0063, 0.743, 0.8966], ["N", 0.982, 0.7111, 0.6699], ["N", 0.9125, 0.0974, 0.722], ["O", 0.9586, 0.1481, 0.663], ["O", 0.2796, 0.7604, 0.9096], ["O", 0.5719, 0.5922, 0.7523], ["Ga", 0.9789, 0.2892, 0.638], ["Ga", 0.4599, 0.092, 0.8842], ["Ga", 0.0136, 0.3464, 0.9491], ["O", 0.2037, 0.5828, 0.6655], ["O", 0.8633, 0.1184, 0.8677], ["O", 0.6584, 0.8473, 0.619], ["O", 0.8548, 0.1855, 0.9614], ["N", 0.8255, 0.146, 0.6175], ["N", 0.3414, 0.6907, 0.7254], ["Ga", 0.3332, 0.3296, 0.9455], ["O", 0.0435, 0.0492, 0.9013], ["Ga", 0.1132, 0.4007, 0.7929], ["O", 0.2955, 0.3277, 0.9074], ["Ga", 0.2652, 0.0298, 0.7686], ["La", 0.2475, 0.5235, 0.8951], ["Ga", 0.3407, 0.0317, 0.632], ["Ga", 0.8418, 0.9936, 0.635], ["Ga", 0.0691, 0.1913, 0.7449], ["O", 0.4903, 0.0057, 0.7236], ["O", 0.3556, 0.6803, 0.9611], ["O", 0.6662, 0.3263, 0.9636], ["Ga", 0.5971, 0.1505, 0.7489], ["Ga", 0.485, 0.8467, 0.6294], ["O", 0.7185, 0.5999, 0.8627], ["N", 0.3085, 0.2867, 0.6676], ["O", 0.1949, 0.1414, 0.7575], ["O", 0.5034, 0.3895, 0.808], ["Ga", 0.9318, 0.0151, 0.6901], ["O", 0.0575, 0.4504, 0.8242], ["O", 0.4849, 0.9968, 0.9606], ["N", 0.3622, 0.6819, 0.6141], ["O", 0.2998, 0.4692, 0.7931], ["Ga", 0.3385, 0.8246, 0.9457], ["O", 0.6594, 0.8448, 0.7176]]}, "definitions": "The barrier for holes is the channel's valence edge less the insulator's, and that for electrons is the insulator's conduction edge less the channel's. By our own rule, the glass's valence edge passes over one filled level for every 20 anions, which in oxides usually puts it 0.2 to 0.7 eV under the highest, and with nitrogen can put it further. Its conduction edge passes over up to as many empty levels that are spread over fewer than ten atoms.", "run_times": ["r²SCAN and HSE06 on the channel's crystal (4 atoms): 11 s on 16 vCPUs (Intel Xeon).", "melt, quench and vibrations of the glass with PET-MAD, 6 runs (118 atoms): 1,920 to 2,271 s each on 4 vCPUs (AMD EPYC).", "r²SCAN relaxation of the glass in the DFT code, 6 runs (118 atoms): 245 to 579 s each on 16 vCPUs (AMD EPYC, Intel Xeon).", "levels of the glass in the DFT code, once with HSE06 and twice with dielectric-dependent PBE0, 6 runs (118 atoms): 449 to 934 s each on 16 vCPUs (AMD EPYC, Intel Xeon).", "melt and quench of the insulator on the channel with PET-MAD, 10 runs (306 atoms): 1,355 to 2,861 s each on 16 vCPUs (AMD EPYC).", "r²SCAN relaxation of the stack in the DFT code, 10 runs (396 atoms): 473 to 1,225 s each on 16 vCPUs (AMD EPYC, Intel Xeon)."]}